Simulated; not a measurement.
{"formula": "LaAg6Sn6", "space_group": "Immm", "property": "relaxed structure and formation energy", "method": {"name": "r²SCAN", "program": "dft", "known_error": "On alloys and other crystals with few anions or none in our tests, it missed measured formation enthalpies by 0.05 eV per atom and volumes by 1.5% on average. Its competing phases and elements may have used any of our builds. Put on one zero, their energies agreed within 0.13 meV per atom in nine of ten, but about one magnetic run in fifty ended in another state."}, "notes": ["A learned potential took the relaxation's first steps, and DFT finished it. No distortion of lower symmetry was looked for, except any that an order of spins or orbitals brings, so the crystal may be unstable against one.", "The values with spin–orbit coupling rest on a further run, with no atom moved. All the others leave it out.", "The hull is built from a list of measured and predicted phases of these elements, in the same method. Most of those were relaxed by a learned potential and then loosely by DFT, which in a few left the potential's cell as it was.", "In our tests the cohesive energies of 22 transition metals missed by 0.4 eV per atom on average, and a compound carries its elements' errors in proportion.", "The states at the Fermi level are averaged over about 0.1 eV.", "A label such as Ag1 counts that element's sites, in the structure's order.", "The formation energy is relative to double hcp La, fcc Ag and grey Sn.", "Our list of phases has no other structure of this formula, so none was compared.", "r²SCAN puts grey tin, the reference for Sn, about 0.1 eV per atom too far below white tin, the metal (against the real difference in Mehl et al., arXiv:2010.07168). So a metal's formation energy can be about 0.1 eV too high for each Sn atom, as our fit to measured intermetallics also finds, with a wide scatter. That changes its energy above the hull only where elemental Sn is a competing phase."], "values": {"formation_energy_eV_per_atom": -0.109, "energy_above_hull_meV_per_atom": 74, "cohesive_energy_eV_per_atom": 3.24, "band_gap_eV": 0.0, "states_at_fermi_level_per_eV_per_atom": 0.33, "unenhanced_sommerfeld_coefficient_mJ_per_K2_per_mol_of_atoms": 0.77, "density_g_per_cm3": 8.53, "volume_Å3_per_atom": 22.43, "magnetic_order": "none", "formation_energy_with_spin_orbit_eV_per_atom": -0.107, "band_gap_with_spin_orbit_eV": 0.0, "states_at_fermi_level_with_spin_orbit_per_eV_per_atom": 0.33, "dimensions_of_bonding": 3, "is_polar": false, "nearest_neighbours_Å": {"Ag–Sn": 2.9, "Sn–Sn": 2.91, "La–Sn": 3.31}, "neighbours": {"La": "8 Sn (2 at 3.31, 2 at 3.41 and 4 at 3.43 Å) and 12 Ag (8 at 3.80 and 4 at 3.84 Å)", "Ag1": "6 Sn (2 at 2.90, 2 at 2.92 and 2 at 3.14 Å), 4 Ag at 2.96 Å and 2 La at 3.84 Å", "Ag2": "6 Sn (2 at 2.94, 2 at 2.95 and 2 at 3.10 Å), 4 Ag (2 at 2.96 and 2 at 3.00 Å) and 2 La at 3.80 Å", "Sn1": "1 Sn at 2.91 Å, 6 Ag (4 at 3.10 and 2 at 3.14 Å) and 1 La at 3.31 Å", "Sn2": "6 Ag (2 at 2.90 and 4 at 2.94 Å), 3 Sn (1 at 3.38 and 2 at 3.47 Å) and 1 La at 3.41 Å", "Sn3": "6 Ag (2 at 2.92 and 4 at 2.95 Å), 3 Sn (1 at 3.32 and 2 at 3.47 Å) and 2 La at 3.43 Å"}, "lowest_mixture_of_other_formulas": [{"formula": "La2Ag3Sn6", "space_group": "Cmcm", "share_of_atoms": 0.423, "formation_energy_eV_per_atom": -0.433, "structure_is_by_analogy": true}, {"formula": "Ag", "share_of_atoms": 0.346}, {"formula": "Sn", "share_of_atoms": 0.231}], "energy_above_that_mixture_meV_per_atom": 74}, "structure": {"cell": {"a": 6.003, "b": 9.527, "c": 10.198}, "sites": [["La", "2a", 0, 0, 0], ["Ag", "4h", 0, 0.2478, 0.5], ["Ag", "8k", 0.25, 0.25, 0.25], ["Sn", "4g", 0, 0.3473, 0], ["Sn", "4i", 0, 0, 0.3342], ["Sn", "4j", 0.5, 0, 0.1625]], "relaxed_in": "r²SCAN", "before_relaxation": {"source": "a calculated one from the Alexandria database", "space_group": "Immm", "cell": {"a": 5.98, "b": 9.677, "c": 10.276}, "sites": [["La", "2a", 0, 0, 0], ["Ag", "4h", 0, 0.2527, 0.5], ["Ag", "8k", 0.25, 0.25, 0.25], ["Sn", "4g", 0, 0.3466, 0], ["Sn", "4i", 0, 0, 0.3362], ["Sn", "4j", 0.5, 0, 0.1663]]}}, "notes_on_the_results": {"notes": ["The relaxed crystal is itself among the listed phases, one from Alexandria.", "No lower state came from starting with parallel spins."]}, "run_times": {"relaxation_and_ground_state": ["The learned potential PET-MAD, first guess at the structure, which DFT may not use (13 atoms): 10 s on 4 vCPUs (AMD EPYC).", "r²SCAN single point, 2 runs (13 atoms): 10 s (144 k-points, light settings) and 26 s (32 k-points, spin-polarised) on 4 vCPUs.", "r²SCAN single point, 3 runs (13 atoms): from 8 s to 10 s (both of those: 144 k-points, spin-polarised, light settings) on 16 vCPUs (AMD EPYC), summing to 27 s.", "r²SCAN relaxation (13 atoms, 144 k-points, 5 steps): 15 s on 16 vCPUs (AMD EPYC).", "r²SCAN single point with band energies (13 atoms, 160 k-points, bands at 136 k-points): 19 s on 16 vCPUs (AMD EPYC).", "r²SCAN single point with density of states (13 atoms, 75 k-points, 600-point k-mesh for the density of states): 10 s on 16 vCPUs (AMD EPYC).", "r²SCAN+SOC single point with density of states (13 atoms, 75 k-points, 600-point k-mesh for the density of states): 38 s on 16 vCPUs (AMD EPYC).", "Together these used 32 vCPU-minutes."]}}